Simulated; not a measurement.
{"formula": "LiHF2", "space_group": "R-3m", "property": "surface energy and band edges", "of": {"face": "(1 1 -2 0)", "termination": "LiHF2, with LiHF2 at 1.48 Å beneath it as cut"}, "method": {"name": "r²SCAN on a slab, with HSE06 for the band edges that are marked so", "program": "dft", "known_error": "In our tests on ten faces, ionisation energies were on average 0.4 eV off in HSE06 and 0.8 in r²SCAN, and up to 1.1 and 1.7 too low (MgO), and seven faces' affinities 0.3 and 0.4 eV off on average, and up to 0.9 and 1.2; the surface energy is untested."}, "notes": ["The band edges are the crystal's own, and leave out the face's states in the gap.", "The cut breaks 17.9 Li–F (2.01 Å) bonds per nm², for the two new faces together.", "The slab is bare and stoichiometric. A learned potential (PET-OMat) chose its cut and starting positions, from which r²SCAN relaxed it, with its middle held. A reconstruction may have been missed.", "The remaining notes are on the crystal's structure and ground state.", "The gap of a halide in r²SCAN is typically 25 to 35% too narrow, by our tests."], "caution": "Some of these results are doubtful; see the notes after them.", "structure": {"cell": {"a": 2.959, "c": 13.106}, "sites": [["Li", "3a", 0, 0, 0], ["H", "3b", 0, 0, 0.5], ["F", "6c", 0, 0, 0.4134]], "relaxed_in": "r²SCAN", "starting_structure": "a calculated one from the Materials Project", "slab": {"atoms": 44, "thickness_A": 16.3, "surface_cell": {"a": 4.69, "b": 5.13, "gamma": 111.4}}}, "values": {"surface_energy_J_per_m2": 0.37, "ionisation_energy_eV": 9.32, "electron_affinity_eV": 0.16, "ionisation_energy_hse06_eV": 10.48, "electron_affinity_hse06_eV": -0.21, "filled_surface_states_above_valence_top_eV": 0.2, "tensile_surface_stress_averaged_over_directions_N_per_m": 0.1, "outer_atoms_move_out_from_slab_middle_A": {"Li": -0.22, "H": 0.01, "F": -0.01}}, "ground_state": {"method": "r²SCAN", "program": "dft", "energy_above_hull_meV_per_atom": 0, "magnetic_order": "none"}, "notes_on_the_results": {"notes": ["The gap is wider than any in our tests, so the band edges may be off by more than in those."]}, "run_times": {"this_property": ["The learned potential PET-OMat, first guess at the structure, which DFT may not use (4 atoms): 13 s on 4 vCPUs (AMD EPYC).", "The learned potential PET-OMat, screening and relaxations of candidate slabs, 3 runs (at most 128 atoms): from 22 s (1 face) to 3.7 min (12 faces) on 16 vCPUs (Intel Xeon), summing to 4.7 min.", "r²SCAN relaxation in a fixed cell, 6 runs (cell with vacuum): from 10 s (28 atoms, 16 k-points, 4 steps) to 11 s (28 atoms, 18 k-points, 8 steps) on 16 vCPUs (AMD EPYC), summing to 63 s.", "r²SCAN single point, 9 runs: from 5 s (4 atoms, 336 k-points) to 14 s (28 atoms, 28 k-points, cell with vacuum) on 4 vCPUs (AMD EPYC), summing to 81 s.", "r²SCAN single point, 3 runs (cell with vacuum): from 9 s (44 atoms, 20 k-points) to 10 s (40 atoms, 35 k-points) on 16 vCPUs (AMD EPYC), summing to 28 s.", "r²SCAN single point with band energies, 3 runs (cell with vacuum): from 15 s (40 atoms, 35 k-points, bands at 43 k-points) to 16 s (40 atoms, 28 k-points, bands at 43 k-points) on 16 vCPUs (AMD EPYC), summing to 47 s.", "r²SCAN single point with band energies (4 atoms, 196 k-points, bands at 1 k-point): 3 s on 4 vCPUs (AMD EPYC).", "HSE06 single point with band energies (4 atoms, 196 k-points, bands at 1 k-point): 4 s on 16 vCPUs (AMD EPYC).", "HSE06 single point, 3 runs (28 atoms, cell with vacuum): from 13 s (9 k-points) to 18 s (15 k-points) on 16 vCPUs (AMD EPYC), summing to 45 s.", "Together these used 2.2 vCPU-hours.", "These runs were for 3 cuts of its faces together."]}}